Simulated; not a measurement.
{"formula": "IrPtGe6S2", "space_group": "P-1", "property": "plasma frequency and Fermi velocity", "method": {"name": "r²SCAN", "program": "The DFT code and BoltzTraP2 26.3.1", "known_error": "In our tests on 28 metals, its plasma frequencies missed the measured ones by 13% in the median and were mostly too high, most of all in the magnets Fe and FeSn, at 1.7 and 2.6 times the measured."}, "notes": ["BoltzTraP2 interpolated the bands from 606 irreducible k-points. The sums over the Fermi surface are at 300 K, without spin–orbit coupling. The plasma frequency is Drude's, unscreened. All electrons are taken to have one mean free path λ, which isn't calculated. Correlations that make electrons heavier are left out."], "values": {"plasma_frequency_eV": 2.93, "rms_fermi_velocity_1e5_m_per_s": 4.45, "resistivity_times_mean_free_path_1e-16_ohm_m2": 27.6, "lowest_plasma_frequency_eV": 2.09, "highest_plasma_frequency_eV": 3.53, "resistivity_times_mean_free_path_along_best_axis_1e-16_ohm_m2": 19.0, "resistivity_times_mean_free_path_along_worst_axis_1e-16_ohm_m2": 50.3}, "structure": {"cell": {"a": 6.262, "b": 6.303, "c": 6.353, "alpha": 114.08, "beta": 119.24, "gamma": 90.52}, "sites": [["Ir", "1a", 0, 0, 0], ["Pt", "1e", 0.5, 0.5, 0], ["Ge", "2i", 0.1762, 0.6748, 0.093], ["Ge", "2i", 0.1841, 0.2906, 0.4863], ["Ge", "2i", 0.3924, 0.1583, 0.0632], ["S", "2i", 0.2315, 0.6909, 0.4975]], "relaxed_in": "r²SCAN", "starting_structure": "a calculated one from the Alexandria database"}, "ground_state": {"method": "r²SCAN", "program": "dft", "energy_above_hull_meV_per_atom": 123, "magnetic_order": "none"}, "notes_on_the_results": {"notes": ["The plasma frequency is 3.53 eV at 22° from [01−1], 2.98 at 11° from [111] and 2.09 at 19° from a, with a root mean square of 2.93. On their own k-mesh, these sums have 0.32 states per eV and atom at the Fermi level.", "The resistivity times λ is 19.0 × 10⁻¹⁶ Ω m² at 20° from [01−1], 27.7 at 10° from [111] and 50.3 at 20° from a, with a harmonic mean of 27.6."]}, "run_times": {"this_property": ["r²SCAN single point with band energies, 3 runs (10 atoms, 252 k-points): from 20 s (bands at 320 k-points) to 29 s (bands at 606 k-points) on 16 vCPUs, summing to 72 s.", "BoltzTraP2, band interpolation and Boltzmann transport, 2 runs (10 atoms, 4 bands): 4 s (218 irreducible k-points) and 4 s (606 irreducible k-points) on 4 vCPUs (AMD EPYC).", "Together these used 20 vCPU-minutes."]}}